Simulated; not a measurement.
{"formula": "Ca2W3O8", "space_group": "Cm", "property": "infrared spectrum", "method": {"name": "r²SCAN+U (U = 3 eV on W), from the harmonic vibrations at Γ and the Born charges", "program": "dft", "known_error": "In our tests of r²SCAN on 200 measured infrared and Raman lines of 41 crystals, half of the frequencies were within 1.6% and nine in ten within 7%, soft ones worst, but no intensity was compared with a measurement."}, "notes": ["By symmetry, the optical modes are 21A′ + 15A″, seen in both Raman and infrared spectra.", "Only a few kinds of bond are examined in naming a mode's motion, so it may also stretch others.", "The lines are at their harmonic, transverse frequencies. Stability away from Γ wasn't calculated. Intensities are areas, averaged over directions and for a mole of the formula as it's written. A relative one has the largest as 100. Brackets give the direction of the field that is absorbed. Only the main shares of the kinetic energy are given.", "The values leave out spin–orbit coupling.", "The remaining notes are on the crystal's structure and ground state.", "A U works against bonds between atoms of Mo or W, and favours moments in their place. There are such bonds in this crystal, whose energy above the hull may therefore be much too high, unless the competing phases have them too.", "In our tests on oxides, the gap in r²SCAN with a U missed measured ones by 0.5 eV on average, and was about as often too wide as too narrow."], "caution": "The crystal's structure or ground state is in some doubt; see the notes after the results.", "structure": {"cell": {"a": 11.528, "b": 5.834, "c": 5.065, "beta": 105.64}, "sites": [["Ca", "2a", 0, 0, 0], ["Ca", "2a", 0.4416, 0, 0.3269], ["W", "2a", 0.714, 0, 0.0996], ["W", "4b", 0.2142, 0.2694, 0.6687], ["O", "2a", 0.1162, 0, 0.7185], ["O", "2a", 0.3082, 0, 0.5777], ["O", "2a", 0.5797, 0, 0.7378], ["O", "2a", 0.8195, 0, 0.5308], ["O", "4b", 0.117, 0.2771, 0.2647], ["O", "4b", 0.3333, 0.2698, 0.0352]], "relaxed_in": "r²SCAN+U (U = 3 eV on W)", "starting_structure": "a calculated one from the Open Quantum Materials Database"}, "values": {"infrared_active_lines": 36, "strongest_line_cm-1": 427, "its_intensity_km_per_mol": 1703, "total_intensity_km_per_mol": 12142, "highest_polar_longitudinal_frequency_cm-1": 777, "lines": [{"frequency_cm-1": 136, "symmetry": "A″ (∥ b)", "relative_intensity": 0, "raman_active": true, "kinetic_energy": "W 60%, Ca 27%"}, {"frequency_cm-1": 152, "symmetry": "A″ (∥ b)", "relative_intensity": 0, "raman_active": true, "kinetic_energy": "W 80%"}, {"frequency_cm-1": 159, "symmetry": "A′ (⊥ b)", "relative_intensity": 0, "raman_active": true, "kinetic_energy": "W 65%, Ca 25%"}, {"frequency_cm-1": 180, "symmetry": "A′ (⊥ b)", "relative_intensity": 5, "raman_active": true, "kinetic_energy": "Ca 66%, W 29%"}, {"frequency_cm-1": 186, "symmetry": "A″ (∥ b)", "relative_intensity": 4, "raman_active": true, "kinetic_energy": "Ca 47%, W 47%"}, {"frequency_cm-1": 203, "symmetry": "A′ (⊥ b)", "relative_intensity": 11, "raman_active": true, "kinetic_energy": "Ca 49%, W 36%, O 15%"}, {"frequency_cm-1": 207, "symmetry": "A″ (∥ b)", "relative_intensity": 2, "raman_active": true, "kinetic_energy": "W 87%"}, {"frequency_cm-1": 224, "symmetry": "A′ (⊥ b)", "relative_intensity": 6, "raman_active": true, "kinetic_energy": "Ca 48%, O 42%"}, {"frequency_cm-1": 230, "symmetry": "A′ (⊥ b)", "relative_intensity": 1, "raman_active": true, "kinetic_energy": "Ca 64%, W 27%"}, {"frequency_cm-1": 261, "symmetry": "A′ (⊥ b)", "relative_intensity": 24, "raman_active": true, "kinetic_energy": "Ca 48%, O 26%, W 25%"}, {"frequency_cm-1": 263, "symmetry": "A″ (∥ b)", "relative_intensity": 0, "raman_active": true, "kinetic_energy": "Ca 76%"}, {"frequency_cm-1": 290, "symmetry": "A′ (⊥ b)", "relative_intensity": 25, "raman_active": true, "kinetic_energy": "W 49%, Ca 26%, O 25%"}, {"frequency_cm-1": 306, "symmetry": "A″ (∥ b)", "relative_intensity": 6, "raman_active": true, "kinetic_energy": "O 80%"}, {"frequency_cm-1": 309, "symmetry": "A′ (⊥ b)", "relative_intensity": 3, "raman_active": true, "kinetic_energy": "O 63%, W 23%"}, {"frequency_cm-1": 335, "symmetry": "A″ (∥ b)", "relative_intensity": 24, "raman_active": true, "kinetic_energy": "O 86%"}, {"frequency_cm-1": 337, "symmetry": "A′ (⊥ b)", "relative_intensity": 15, "raman_active": true, "kinetic_energy": "W 46%, O 39%, Ca 16%"}, {"frequency_cm-1": 362, "symmetry": "A″ (∥ b)", "relative_intensity": 9, "raman_active": true, "kinetic_energy": "O 94%", "motion": "stretches W–O"}, {"frequency_cm-1": 366, "symmetry": "A′ (⊥ b)", "relative_intensity": 37, "raman_active": true, "kinetic_energy": "O 83%"}, {"frequency_cm-1": 399, "symmetry": "A′ (⊥ b)", "relative_intensity": 14, "raman_active": true, "kinetic_energy": "O 93%"}, {"frequency_cm-1": 406, "symmetry": "A″ (∥ b)", "relative_intensity": 20, "raman_active": true, "kinetic_energy": "O 97%", "motion": "stretches W–O"}, {"frequency_cm-1": 427, "symmetry": "A″ (∥ b)", "relative_intensity": 100, "raman_active": true, "kinetic_energy": "O 94%", "motion": "stretches W–O"}, {"frequency_cm-1": 430, "symmetry": "A′ (⊥ b)", "relative_intensity": 22, "raman_active": true, "kinetic_energy": "O 93%"}, {"frequency_cm-1": 442, "symmetry": "A″ (∥ b)", "relative_intensity": 50, "raman_active": true, "kinetic_energy": "O 97%", "motion": "stretches W–O"}, {"frequency_cm-1": 464, "symmetry": "A′ (⊥ b)", "relative_intensity": 5, "raman_active": true, "kinetic_energy": "O 94%", "motion": "stretches W–O"}, {"frequency_cm-1": 488, "symmetry": "A′ (⊥ b)", "relative_intensity": 24, "raman_active": true, "kinetic_energy": "O 97%", "motion": "stretches W–O"}, {"frequency_cm-1": 491, "symmetry": "A″ (∥ b)", "relative_intensity": 38, "raman_active": true, "kinetic_energy": "O 99%", "motion": "stretches W–O"}, {"frequency_cm-1": 509, "symmetry": "A″ (∥ b)", "relative_intensity": 0, "raman_active": true, "kinetic_energy": "O 96%", "motion": "stretches W–O"}, {"frequency_cm-1": 530, "symmetry": "A′ (⊥ b)", "relative_intensity": 35, "raman_active": true, "kinetic_energy": "O 98%", "motion": "stretches W–O"}, {"frequency_cm-1": 532, "symmetry": "A″ (∥ b)", "relative_intensity": 55, "raman_active": true, "kinetic_energy": "O 99%", "motion": "stretches W–O"}, {"frequency_cm-1": 556, "symmetry": "A′ (⊥ b)", "relative_intensity": 10, "raman_active": true, "kinetic_energy": "O 98%", "motion": "stretches W–O"}, {"frequency_cm-1": 583, "symmetry": "A′ (⊥ b)", "relative_intensity": 33, "raman_active": true, "kinetic_energy": "O 97%", "motion": "stretches W–O"}, {"frequency_cm-1": 609, "symmetry": "A′ (⊥ b)", "relative_intensity": 52, "raman_active": true, "kinetic_energy": "O 92%", "motion": "stretches W–O"}, {"frequency_cm-1": 645, "symmetry": "A′ (⊥ b)", "relative_intensity": 1, "raman_active": true, "kinetic_energy": "O 98%", "motion": "stretches W–O"}, {"frequency_cm-1": 679, "symmetry": "A′ (⊥ b)", "relative_intensity": 51, "raman_active": true, "kinetic_energy": "O 91%", "motion": "stretches W–O"}, {"frequency_cm-1": 686, "symmetry": "A″ (∥ b)", "relative_intensity": 21, "raman_active": true, "kinetic_energy": "O 98%", "motion": "stretches W–O"}, {"frequency_cm-1": 741, "symmetry": "A′ (⊥ b)", "relative_intensity": 9, "raman_active": true, "kinetic_energy": "O 98%", "motion": "stretches W–O"}]}, "ground_state": {"method": "r²SCAN+U", "program": "dft", "energy_above_hull_meV_per_atom": 170, "magnetic_order": "none"}, "notes_on_the_results": {"notes": ["The Born charges, as means over directions and each element's atoms, are 2.71 for Ca, 3.87 for W and −2.13 for O. A line's dipole needn't follow from the mean Born charges, since their principal values run from 2.00 to 3.61 for Ca, from 1.66 to 6.39 for W and from −5.84 to −0.31 for O.", "The remaining notes are on the crystal's structure and ground state.", "The lowest calculated mixture of competing phases rests on the fitted energy of W, with which that metal's compounds are usually off by 0.1 eV for each of its atoms, and seldom by over 0.3. Alloys and other metal-rich compounds of W are left out in r²SCAN+U, and one of them might lower the mixture."]}, "run_times": {"this_property": ["r²SCAN+U DFPT Γ-point phonons, permittivity and Born charges with their ground state (13 atoms, 96 k-points, further k-points of its own for the field's response): 55 s on 16 vCPUs (AMD EPYC)."]}}